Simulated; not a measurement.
{"formula": "ZnCO3", "space_group": "R-3c", "property": "relaxed structure and ground state", "method": {"name": "r²SCANh", "program": "dft", "in_general": "The crystal is relaxed with density functional theory in a plane-wave PAW code, using r²SCANh, a hybrid of r²SCAN with a tenth of exact exchange, with spin. DFT starts from a learned potential's guess (PET-MAD or PET-OMat) where that lies near the starting structure, and from the starting structure too where the guess goes far. A few collinear magnetic orders are tried wherever a moment survives, and the relaxation keeps the starting symmetry unless such an order lowers it. All this is at 0 K, for perfectly ordered crystals, without zero-point energy, spin–orbit coupling, a Hubbard U or long-range dispersion forces. Here r²SCAN relaxes each crystal first and searches its magnetic orders. r²SCANh then relaxes it again on a coarser k-mesh, and its energy is corrected to the usual mesh by the change that r²SCAN shows between the two. That leaves an error of about 2 meV per atom in an insulator, and up to 20 in a metal. Where both functionals give a crystal no moments and a gap of over 0.15 eV, and r²SCAN shows that the coarser mesh displaces its structure, that is corrected in the same way."}, "values": {"volume_Å3_per_atom": 9.28, "density_g_per_cm3": 4.49, "formation_energy_eV_per_atom": -1.6, "band_gap_eV": 5.49, "least_direct_gap_eV": 6.46, "magnetic_order": "none"}, "structure": {"cell": {"a": 4.639, "c": 14.943}, "sites": [["Zn", "6b", 0, 0, 0], ["C", "6a", 0, 0, 0.25], ["O", "18e", 0.276, 0, 0.25]], "relaxed_in": "r²SCANh", "starting_structure": "a measured one from the Crystallography Open Database", "before_relaxation": {"space_group": "R-3c", "cell": {"a": 4.653, "c": 15.025}, "sites": [["Zn", "6b", 0, 0, 0], ["C", "6a", 0, 0, 0.25], ["O", "18e", 0.2764, 0, 0.25]]}}, "measured": ["Measured at an unlisted temperature: a = 4.653 Å and c = 15.025 Å (American Mineralogist 46, 1283, 1961; COD 9000099). The relaxed volume is 1.1% smaller. In the measured cell, the relaxed fractional coordinates put every atom within 0.01 Å of its measured place."], "notes_on_the_results": {"notes": ["Relaxed ZnCO₃: space group R-3c, 10 atoms in the primitive cell, 9.28 Å³ per atom, 4.49 g/cm³", "Neighbours: Zn has 6 O at 2.10 Å [ZnO₆ octahedron]. C has 3 O at 1.28 Å. O has 1 C at 1.28 Å and 2 Zn at 2.10 Å. The shortest Zn–Zn distance is 3.66 Å.", "Formation energy: −1.600 eV per atom, from hcp Zn (space group P6_3/mmc), graphite (space group P6_3/mmc) and O₂ molecules.", "Magnetism: no moments.", "r²SCAN had relaxed the crystal to 9.34 Å³ per atom.", "Band gap (r²SCANh): 5.49 eV, indirect, from the zone-boundary point k = (0, 0.5, 1) to a point near k = (0, 0, 1). The least direct gap is 6.46 eV, at a point near k = (0, 0, 0.63). On this structure r²SCAN's gap is 4.44 eV, and its least direct gap is 5.38 eV. Here k is in the reciprocal axes of the conventional cell."]}, "run_times": {"this_calculation": ["r²SCAN single point, 4 runs (10 atoms): from 3 s (50 k-points) to 5 s (448 k-points) on 4 vCPUs (AMD EPYC), summing to 16 s.", "r²SCAN relaxation (10 atoms, 100 k-points, 4 steps): 5 s on 4 vCPUs (AMD EPYC).", "r²SCANh relaxation (10 atoms, 50 k-points, 6 steps): 10 s on 16 vCPUs (AMD EPYC).", "r²SCAN single point with band energies, 3 runs (10 atoms, 100 k-points): from 5 s (bands at 18 k-points) to 9 s (bands at 91 k-points) on 4 vCPUs (AMD EPYC), summing to 20 s.", "r²SCANh single point with band energies (10 atoms, 4×4×4 k-mesh, bands at 2 k-points): 5 s on 16 vCPUs (AMD EPYC).", "Together these used 6.7 vCPU-minutes."]}}